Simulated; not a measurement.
{"formula": "K3Ba2NpO6", "space_group": "C2/m", "property": "effective masses", "method": {"name": "r²SCAN without spin–orbit coupling or phonons, as the bare bands' conductivity masses, averaged over each edge's carriers at 300 K", "program": "The DFT code and BoltzTraP2 26.3.1"}, "notes": ["A carrier's mass is the harmonic mean over directions.", "The distance to the next band is the least at one k-point, among the states within 0.1 eV of the edge.", "A density-of-states mass is that of one band with both spins which would hold as many carriers.", "The moments are held in their order, which a real crystal may have lost at 300 K. Another order, even of nearly the same energy, can halve or double a heavy mass.", "Values are capped at 50 mₑ. A heavier mass is only rough, and the interpolation's noise can make it far too light.", "In reality an actinide's 5f bands are much changed by spin–orbit coupling and by correlation, which are left out, so the figures for any edge that is made of them are only a rough guide.", "Coordinates of k are in the reciprocal axes of the conventional cell.", "The remaining notes are on the crystal's structure and ground state.", "A partly filled 5f shell has several states in r²SCAN, and a calculation can end in one that is up to 0.1 eV per atom above the lowest, with another gap and another ranking of the magnetic orders.", "The ground state's moments on neptunium are the spins alone, without the orbital moments that spin–orbit coupling brings. The real moments on neptunium, and their order, may be quite different, or they may vanish.", "r²SCAN puts the filled 5f levels of neptunium too high and the empty ones too low, so the real gap may be much wider than r²SCAN's, as it was by 1.5 to 2 eV in our tests of three dioxides.", "With spin–orbit coupling a gap in r²SCAN is usually too narrow, so it needn't be nearer the real one than the gap without.", "r²SCAN can choose the wrong magnetic order, or give one to a crystal that really has none."], "caution": "Some of these results are doubtful; see the notes after them.", "structure": {"cell": {"a": 6.575, "b": 11.383, "c": 6.537, "beta": 109.59}, "sites": [["K", "2a", 0, 0, 0], ["K", "4g", 0, 0.3421, 0], ["Ba", "4h", 0, 0.1673, 0.5], ["Np", "2d", 0, 0.5, 0.5], ["O", "4i", 0.2869, 0, 0.692], ["O", "8j", 0.2048, 0.3629, 0.6981]], "relaxed_in": "r²SCAN", "starting_structure": "a calculated one from the Alexandria database"}, "values": {"electron_mass_mₑ": 11, "electron_masses_by_direction_mₑ": {"at 5° from the normal to the bc plane": 6.0, "at 5° from c": 17, "along b": 20}, "electron_density_of_states_mass_mₑ": 7.9, "effective_density_of_conduction_states_at_300_K_per_cm3": 5.6e+20, "conduction_bottom_at": "near k = (0, 0.76, 0)", "distance_to_the_next_conduction_band_of_its_spin_eV": 0.0, "distance_to_the_conduction_bottom_of_the_other_spin_eV": 0.48, "hole_mass_mₑ": 25, "hole_masses_by_direction_mₑ": {"at 2° from [10−1]": 14, "at 2° from [101]": 28, "along b": "over 50"}, "hole_density_of_states_mass_mₑ": 11, "effective_density_of_valence_states_at_300_K_per_cm3": 8.5e+20, "valence_top_at": "near k = (0.57, 0, −0.45)", "distance_to_the_next_valence_band_of_its_spin_eV": 0.48, "distance_to_the_valence_top_of_the_other_spin_eV": 2.09}, "ground_state": {"method": "r²SCAN", "program": "dft", "energy_above_hull_meV_per_atom": 0, "magnetic_order": "ferromagnetic", "kind_of_order_is_decided_in_this_method": false}, "notes_on_the_results": {"notes": ["Holes, whose edge lies at a point near k = (0.57, 0, −0.45): 14.5 mₑ at 2° from [10−1], 27.5 at 2° from [101] and 70 along b, with a harmonic mean of 25.1. Their density-of-states mass, that of one band with both spins which would hold as many carriers as all their valleys do, is 10.5 mₑ. At the edge's own wavevector, the next band of its spin lies 0.59 eV lower. Among the states within 0.1 eV of the edge, that vertical distance falls to about 0.48 eV. The other spin's edge lies about 2.09 eV lower.", "The gap of these bands, 1.13 eV, is well under HSE06's, 3.09, so their edges may be other states than the real ones, or have other shapes.", "The remaining notes are on the crystal's structure and ground state.", "The magnetic order is undecided, since the lowest states are too close to rank with confidence."], "on_the_method": {"known_error": "We have no test on magnets or on bands as narrow as its electrons' and holes', whose masses depend strongly on the functional, and whose real carriers often hop as small polarons."}}, "run_times": {"this_property": ["r²SCAN single point with band energies, 6 runs (12 atoms, 192 k-points, spin-polarised): from 25 s (bands at 42 k-points) to 46 s (bands at 320 k-points) on 16 vCPUs, summing to 3.6 min.", "BoltzTraP2, band interpolation and Boltzmann transport (12 atoms, 6 bands, 374 irreducible k-points): 7 s on 4 vCPUs (AMD EPYC).", "Together these used 58 vCPU-minutes."]}}